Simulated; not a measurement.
{"film": "amorphous In–Zn oxide (In:Zn = 2:1)", "defect": "one added H", "series": "Added H atoms in amorphous In–Zn oxide (In:Zn = 2:1), from site to site", "method": "Plane-wave PAW DFT in our DFT code, at the one k-point (¼, ¼, ¼) and at the film's own fixed lattice. r²SCAN found the structures, with the middle of a smooth cutoff at 330 eV in the searches and then at 540 eV. HSE06, DD-PBE0 and HISS are single points at those structures, at 510 eV. DD-PBE0 has 1/ε∞ = 0.246 of exact exchange, by the film's calculated ε∞, and HISS is a double range-separated hybrid. An even number of electrons was relaxed without spin, and then tested for a lower magnetic state in r²SCAN, but in the hybrids only at saddles with a narrow gap. \"HSE06, relaxed\" is no single point, but has each structure converged again in HSE06. At each charge DFT relaxed starting structures about the site, and for a full shell that stayed there a learned potential proposed more. The lowest form at the site was taken, which needn't be the lowest in the cell. Where hops were searched, it then settled, step by step, into any lower minimum that it reaches with its electrons kept, either over less than 0.2 eV or, if that minimum is no hop away, by a way no higher than its lowest hop. Values are for the settled form unless they say otherwise. H was searched throughout one sphere, of radius 3.5 Å about an O, so its forms lie at different places. At +1 it's a hydroxyl. At −1 it was searched as H⁻ on metal, and separately as a hydroxyl beside two electrons that metals trap within 4.2 Å of the H, and a level takes the lower of those in each method unless it says otherwise. That second search mostly began by drawing two metals together as the O between them made way. It had no learned potential, hops or settling, so how fast its form arises is unknown, and charge 0 wasn't started from it. A formation energy has the Fermi level at the conduction edge, counts O from ½O₂ and H from ½H₂ at rest, and has Kumagai and Oba's correction for a charge's images. A level (q/q′) is the Fermi level at which those charges tie. Levels are counted from the same method's conduction edge in the perfect cell, with its atoms at rest, so a negative one is in the gap and a positive one in the band. That edge is at Γ, from a 2×2×2 mesh. Electrons that spread over more than a quarter of the atoms are the band's, and give no value. Atoms' shares and charges, lengths and harmonic wavenumbers are r²SCAN's. A free energy adds the ideal gas and three modes for each atom that comes or goes, and no other change in the film's vibrations or edges. To see whether the glass itself had relaxed, each full shell's form was undone, with any missing O put back in the best of up to 25 holes. A form one hop away wasn't, and may include such a gain. It's the end of one of the lowest few hops, and others may end lower. In, Ga and Zn count as bonded to O within 2.65, 2.35 and 2.5 Å, and to H within 2.45, 2.2 and 2.25. A bond to O is broken or made if it passes that by 0.15 Å on both sides. Coordinates are in Å from the O, the vacant site, the H or the middle of two H.", "film's_making": "The film is modelled by 8 cubic, periodic and stoichiometric cells of 168 atoms, with no surface and no hydrogen of their own. A learned potential cooled each from a melt, at 30 K/ps from 1,900 to 700 K, at no pressure. Most compositions were cooled more slowly, but those like this one then tend to crystallise. r²SCAN relaxed the cells to zero pressure, though a cube keeps a shear stress of about 1 GPa, and aged them: it put a vacancy (neutral, and +2) or a proton at each O, or a hydride beside each metal atom, relaxed, undid that and relaxed again, and kept any form that was over 0.04 eV lower with no O–O or metal–metal bond. A wider search can still find lower ones. A sputtered or ALD film isn't made so, and its structure may differ.", "known_errors": "At 34 sites r²SCAN's search was repeated with twice the effort and another seed. Of their 60 forms, 49 kept their energy within 0.05 eV. Seven came out lower, by up to 0.4 eV (about 30% of r²SCAN's gap), and four higher, by up to 0.75. Forms in five compositions were relaxed again in cells eight times as large, in r²SCAN at the lower cutoff and with no new search. Some bare vacancies then gave their electrons to the band, and fell by 0.4 to 1.5 eV (30% of r²SCAN's gap or more), so the small cell can hold forms that a film wouldn't. They were all three neutral ones whose filled level lay within 0.3 eV of the conduction edge, three of 13 from there to 0.7, and seven of nine at +1 within 0.6, but none of 13 deeper forms. With electrons kept at the defect, 39 levels moved by 0.05 eV (root mean square; 4% of that gap), and 81 formation energies by 0.06, but 20 others, in which more than five atoms move over 0.5 Å, by 0.18 (15%). At the same structures, 16 r²SCAN levels differed in VASP by 0.04 eV, and 40 formation energies by 0.07 (root mean squares; 3 and 5% of the gap). From each method's conduction edge, 29 levels lay on average 0.57 eV higher in r²SCAN than in the RPA with G₀W₀'s edge, and 0.40 higher in HSE06 (19 and 14% of G₀W₀'s gap). DD-PBE0's and HISS's differed from the RPA's by 2 and 5% of it (root mean squares), though their gaps are 17% wider. Those tests were made before the hydroxyl was searched at −1. With about twice the starts its energy stayed within 0.05 eV at 17 of 24 sites, fell at six, by up to 0.3 eV (about 25% of r²SCAN's gap), and rose at one, by 0.4. A site then also starts from the whole cell's other minima, which lowered about one in eight, by a median of 0.3 eV and up to 1.2. Others may be missed by as much. In cells eight times as large, 20 forms with two electrons trapped beside one H were relaxed again too. Five of the nine whose filled level lay over r²SCAN's conduction edge or within 0.3 eV of it gave them to the band, but none of 11 deeper ones. With their electrons kept, their levels moved by 0.05 eV (root mean square; 3% of r²SCAN's gap). With the hydroxyl, 13 r²SCAN levels differed in VASP by 0.02 eV (2% of the gap), and 11 lay on average 0.57 eV over the RPA's, HSE06's 0.36 over, DD-PBE0's 0.04 under and HISS's 0.06 over (19, 12, 1 and 2% of G₀W₀'s gap). The correction for images puts its whole charge at the H, which by a model of two point charges lowers its level by about 0.02 eV.", "lab_check": "We found no measured thermodynamic level or formation energy of this defect in an amorphous film, so those and their trends with composition are unchecked. r²SCAN and HSE06 make H a shallow donor in crystalline ZnO, In₂O₃ and β-Ga₂O₃, as H or muonium is observed to be, while DD-PBE0 and HISS put its (+1/−1) level 0.3 eV under β-Ga₂O₃'s conduction edge. In dense amorphous InGaZnO₄ each method makes the lowest H⁺ stabler than the lowest H⁻ up to the conduction edge, in all eight cells, and in HSE06 no neutral atom was stable at any of 58 sites, as measured carriers and muons imply. A hydroxyl beside two trapped electrons, which was searched after that check, is stabler than the cell's lowest H⁺ at the edge in one of them in DD-PBE0 and HISS, and in none in r²SCAN or HSE06. With no bar set, H⁻'s filled level there (at the 50 or so sites where it stood out from the valence band) was on average 27% shallower in HSE06 than a measured state that grows with H but may be OH's, and 3 to 6% deeper in HISS and DD-PBE0. Five of hydrogen's harmonic wavenumbers in crystalline ZnO and In₂O₃ were 5.3% from measured ones in r²SCAN (root mean square, with the stretches' anharmonicity taken out), which just misses our bar of 5%. HSE06's gap of amorphous InGaZnO₄ is 21% under measured ones, and DD-PBE0's and HISS's are 8 to 9% over.", "cell": {"atoms": "In48 Zn24 O96", "side_Å": 13.01, "film's_density_g/cm³": 6.48}, "site": "cell 7, site 115, an O that was chosen at random, apart from its cell's others", "cell's_gap_eV": {"r²SCAN": 0.91, "HSE06": 1.94, "DD-PBE0": 2.59, "HISS": 2.83, "HSE06, relaxed": 2.01}, "calculated_static_permittivity_in_the_correction": 14.2, "charges": [{"charge": "+1", "starting_structures": "55, of which 8 went to another place or bonding", "hydrogen_is": "a hydroxyl", "hydrogen": [{"nearest_O_Å": 0.969, "next_O_Å": 2.45, "between_those_O_Å": 2.89, "nearest_O's_metals": "Zn at 2.04 Å (5 O), In at 2.26 Å (6 O)", "Bader_charge_e": 0.56}], "from_the_chosen_site_Å": 1.58, "film's_change": {"furthest_move": "Zn by 1.47 Å", "move_over_0.5_Å": "3 Zn, 6 O and 2 In", "bonds_broken": "3 In–O and 3 Zn–O", "bonds_made": "5 In–O and 2 Zn–O"}, "atoms_within_3.5_Å_xyz": "H 0.00 0.00 0.00; O 0.79 0.49 0.29; O -1.59 0.02 1.86; Zn 2.32 -0.85 0.47; In -0.05 1.59 2.07; O -1.67 -1.95 -1.15; O 0.47 -0.71 -2.75; In 0.11 1.26 -2.60; In -0.32 -1.47 2.55; O -2.08 1.37 -1.83; In -3.06 -0.49 -1.30; O 1.70 -2.01 2.10; O -1.01 3.10 1.02; Zn -1.83 2.87 -0.63; O -0.05 3.10 -1.60", "H's_wavenumbers_cm⁻¹": [3690, 839, 693], "formation_energy_eV": {"r²SCAN": -1.38, "HSE06": -1.23, "DD-PBE0": -0.94, "HISS": -0.97, "HSE06, relaxed": -1.18}, "of_which_the_images'_correction_in_r²SCAN_eV": 0.03}, {"charge": "0", "searched_without": "any start from the hydroxyl beside trapped electrons, which with one electron may be a form too, and the lowest", "starting_structures": "3, of which 3 gave electrons to the conduction band", "no_form": "r²SCAN found none here, and the hybrids weren't tried."}, {"charge": "−1", "searched_as": "H⁻ on metal", "starting_structures": "45, of which 4 went to another place or bonding and 16 gave electrons to the conduction band", "hydrogen_is": "H on metal", "hydrogen": [{"nearest_O_Å": 2.609, "its_metals": "Zn at 1.67 Å (3 O), In at 2.04 Å (5 O)", "Bader_charge_e": -0.46}], "from_the_chosen_site_Å": 2.44, "film's_change": {"furthest_move": "O by 1.09 Å", "move_over_0.5_Å": "1 O and 1 In", "bonds_broken": "1 In–O and 1 Zn–O", "bonds_made": "1 In–O"}, "atoms_within_3.5_Å_xyz": "H 0.00 0.00 0.00; Zn 1.33 0.97 -0.24; In -0.86 -0.37 1.81; Zn 0.13 -2.44 -0.18; O 0.14 2.58 -0.38; O 1.15 -1.32 1.95; O -1.53 -2.12 0.88; O -2.32 1.10 1.02; O 1.49 -1.98 -1.33; O -0.46 0.38 -2.92; O 0.07 1.29 2.75; In -2.79 0.86 -1.04; O 2.66 0.47 -1.63; O 2.73 1.39 1.16; In -0.79 2.85 1.44; In 1.42 -0.64 -2.94", "H's_wavenumbers_cm⁻¹": [1408, 827, 735], "highest_filled_Kohn–Sham_level_with_over_8%_on_H,_where_near_or_over_the_valence_edge_eV": {"r²SCAN": -0.68, "HSE06": -1.55, "DD-PBE0": -2.19, "HISS": -2.32, "HSE06, relaxed": -1.62}, "formation_energy_eV": {"r²SCAN": 1.33, "HSE06": 1.23, "DD-PBE0": 0.93, "HISS": 0.79, "HSE06, relaxed": 1.19}, "of_which_the_images'_correction_in_r²SCAN_eV": 0.1, "to_add_for_a_free_energy_eV": {"for its H, against 0.05 bar of H₂": {"100 °C": 0.3}}}, {"charge": "−1", "searched_as": "a hydroxyl beside two trapped electrons", "starting_structures": "99, of which 69 gave electrons to the conduction band, 7 trapped their charge elsewhere in the film and 4 went to another place or bonding", "hydrogen_is": "a hydroxyl", "hydrogen": [{"nearest_O_Å": 0.976, "next_O_Å": 1.93, "between_those_O_Å": 2.83, "nearest_O's_metals": "Zn at 2.00 Å (4 O), Zn at 2.08 Å (5 O), In at 2.30 Å (6 O)", "Bader_charge_e": 0.57}], "trapped_electrons": {"of_the_highest_filled_level": "In with 3 O has 19% (and gains 0.69 e), In with 4 O has 12% (and gains 0.45 e)", "closest_of_those_metals": "In–In at 2.77 Å, against 3.48 in the perfect film"}, "from_the_chosen_site_Å": 2.71, "film's_change": {"furthest_move": "O by 3.39 Å", "move_over_0.5_Å": "4 O and 2 In", "bonds_broken": "5 In–O and 2 Zn–O", "bonds_made": "4 In–O and 3 Zn–O"}, "atoms_within_3.5_Å_xyz": "H 0.00 0.00 0.00; O 0.46 -0.23 0.83; O -0.01 0.33 -1.91; Zn 1.91 1.15 0.83; Zn 0.71 -2.29 0.81; In -2.58 0.68 -0.05; O 0.60 2.62 0.69; In 1.96 -0.62 -1.93; In -0.46 -0.41 2.93; In -0.14 2.39 -1.90; O 2.02 -2.23 -0.61; O -1.89 1.11 2.16; In -2.29 -2.05 0.32; O -1.09 -2.18 2.02; O 3.14 0.47 -0.54; O -0.69 -3.30 -0.46", "H's_wavenumbers_cm⁻¹": [3497, 962, 811], "trapped_electrons'_Kohn–Sham_level_eV": {"r²SCAN": -0.58, "HSE06": -1.23, "DD-PBE0": -1.86, "HISS": -1.83, "HSE06, relaxed": -1.27}, "formation_energy_eV": {"r²SCAN": 0.83, "HSE06": 0.72, "DD-PBE0": 0.42, "HISS": 0.43, "HSE06, relaxed": 0.69}, "of_which_the_images'_correction_in_r²SCAN_eV": 0.07, "relaxed_at_+1,_in_r²SCAN_at_the_lower_cutoff": {"over_the_form_given_at_+1_eV": 1.93, "film's_furthest_atom_from_its_first_place_Å": 2.7}}], "level_(+1/−1)_from_the_conduction_edge_eV": {"r²SCAN": 1.11, "HSE06": 0.97, "DD-PBE0": 0.68, "HISS": 0.7, "HSE06, relaxed": 0.93}, "that_level_with_each_form_at_−1_eV": {"searched as H⁻ on metal": {"r²SCAN": 1.36, "HSE06": 1.23, "DD-PBE0": 0.94, "HISS": 0.88, "HSE06, relaxed": 1.18}, "searched as a hydroxyl beside two trapped electrons": {"r²SCAN": 1.11, "HSE06": 0.97, "DD-PBE0": 0.68, "HISS": 0.7, "HSE06, relaxed": 0.93}}, "stable_charge_at_the_conduction_edge,_before_any_hop": {"r²SCAN": "+1", "HSE06": "+1", "DD-PBE0": "+1", "HISS": "+1", "HSE06, relaxed": "+1"}, "those_methods_agree_on_it": true, "notes": ["At charge +1, the film doesn't go back once the defect is undone, but in r²SCAN stays 0.27 eV over where it began.", "In the first form at −1, the film doesn't go back once the defect is undone, but in r²SCAN stays 0.18 eV over where it began.", "In the second form at −1, the film doesn't go back once the defect is undone, but in r²SCAN stays 1.80 eV over where it began."], "note_on_the_runs": "A run of rough relaxations has up to four, with the time of all and the steps of the longest.", "run_times": ["rough r²SCAN relaxations of a search, in our DFT code, 59 runs (168 to 169 atoms): 61 to 2,521 s each on 4 vCPUs (AMD EPYC, Intel Xeon).", "relaxations with a learned potential, and not DFT, 2 runs (169 atoms): 6 to 8 s each on one shared H100.", "rough r²SCAN relaxations of a search, in our DFT code, 2 runs (168 to 169 atoms): 69 to 349 s each on 8 vCPUs (AMD EPYC).", "r²SCAN relaxation and single point, in our DFT code, 7 runs (168 to 169 atoms): 175 to 385 s each on 8 vCPUs (AMD EPYC, Intel Xeon).", "single points in HSE06, DD-PBE0, HISS, with the search for lower states, in our DFT code, 2 runs (169 atoms): 42 to 44 s each on one H100.", "HSE06 relaxation and single point, in our DFT code, 2 runs (169 atoms): 23 to 24 s each on one H100.", "r²SCAN force constants by finite differences, in our DFT code, 3 runs (169 atoms): 188 to 1,193 s each on 8 vCPUs (AMD EPYC, Intel Xeon).", "single points in HSE06, DD-PBE0, HISS, with the search for lower states, in our DFT code, 2 runs (168 to 169 atoms): 38 to 51 s each on one H200.", "the molecule H₂ in each method, in our DFT code (2 atoms): 141 s on 8 vCPUs (AMD EPYC).", "HSE06 relaxation and single point, in our DFT code (169 atoms): 402 s on 16 vCPUs (AMD EPYC).", "HSE06 relaxation and single point, in our DFT code (168 atoms): 23 s on one H200.", "single points in r²SCAN, HSE06, DD-PBE0, HISS, with the search for lower states, in our DFT code (168 atoms): 124 s on one H200.", "single points in HSE06, with the search for lower states, in our DFT code (168 atoms): 36 s on one H200."]}